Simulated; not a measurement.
{"formula": "Ac2CoMnO6", "space_group": "Fm-3m", "property": "Bader charges", "method": {"name": "r²SCAN+U (U = 2.3 eV on Co and 1.7 eV on Mn), with Bader's analysis of the density", "program": "our DFT code", "known_error": "In our tests on over 100 crystals, our DFT code's and VASP's mean charges of an element differed by 0.01 e in the median, and by about 0.3 e at most, in perchlorates, where our DFT code's match a calculation with all the electrons."}, "notes": ["A Bader charge is not an oxidation state: in a salt it's usually smaller, and in an alloy it also counts how the atoms share the space.", "Our own script averages the atoms' charges, and gives any maximum of the density on a bond between two like atoms of a non-metal or metalloid to those atoms.", "The values leave out spin–orbit coupling.", "The remaining notes are on the crystal's structure and ground state.", "In our tests on oxides, the gap in r²SCAN with a U missed measured ones by 0.5 eV on average, and was about as often too wide as too narrow.", "r²SCAN+U can choose the wrong magnetic order, or give one to a crystal that really has none."], "structure": {"cell": {"a": 7.883}, "sites": [["Co", "4a", 0, 0, 0], ["Mn", "4b", 0.5, 0.5, 0.5], ["Ac", "8c", 0.25, 0.25, 0.25], ["O", "24e", 0.2581, 0, 0]], "relaxed_in": "r²SCAN+U (U = 2.3 eV on Co and 1.7 eV on Mn)", "starting_structure": "a calculated one from the Alexandria database"}, "values": {"mean_charges_e": {"Co": 1.43, "Mn": 1.96, "Ac": 2.29, "O": -1.33}, "mean_basin_volumes_Å3": {"Co": 8.0, "Mn": 6.5, "Ac": 19.7, "O": 11.4}}, "ground_state": {"method": "r²SCAN+U", "program": "our DFT code", "energy_above_hull_meV_per_atom": 0, "magnetic_order": "ferromagnetic"}, "run_times": {"this_property": ["Our DFT code, r²SCAN+U single point with Bader charges (10 atoms, 8×8×8 k-mesh, spin-polarised): 1.8 min on 4 vCPUs (Intel Xeon)."]}}